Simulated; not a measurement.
{"formula": "FeAsO2Cl", "space_group": "P2_1/m", "property": "band gap and magnetic moments under pressure", "method": {"name": "r²SCAN+U (U = 2.5 eV on Fe), from cells of slightly less and more volume with the shape and atoms relaxed, at 0 K", "program": "dft", "known_error": "In our tests of r²SCAN on nine mostly stiff crystals without moments, the gap's dE/d ln V was on average 1.0 eV from the measured one and its dE/dP 7 meV per GPa, though a soft crystal's error per GPa can be many times that, and those tests say nothing of a magnet's slopes."}, "notes": ["The remaining notes are on the crystal's structure and ground state.", "In our tests on oxides, the gap in r²SCAN with a U missed measured ones by 0.5 eV on average, and was about as often too wide as too narrow.", "r²SCAN+U can choose the wrong magnetic order, or give one to a crystal that really has none."], "structure": {"cell": {"a": 5.906, "b": 3.782, "c": 7.025, "beta": 105}, "sites": [["Fe", "2e", 0.1951, 0.25, 0.4459], ["As", "2e", 0.149, 0.25, 0.9036], ["O", "2e", 0.9578, 0.25, 0.08], ["O", "2e", 0.9614, 0.25, 0.6522], ["Cl", "2e", 0.5461, 0.25, 0.3154]], "relaxed_in": "r²SCAN+U (U = 2.5 eV on Fe)", "starting_structure": "a calculated one from the Alexandria database"}, "values": {"gap_slope_with_pressure_meV_per_GPa": null, "gap_slope_with_log_volume_eV": null, "least_direct_gap_slope_with_log_volume_eV": null, "log_moment_slope_with_log_volume": null, "hydrostatic_bulk_modulus_GPa": null}, "ground_state": {"method": "r²SCAN+U", "program": "dft", "energy_above_hull_meV_per_atom": 77, "band_gap_eV": 2.77, "magnetic_order": "antiferromagnetic"}, "notes_on_the_results": {"notes": ["Under pressure the cell's shape doesn't follow smoothly, so the numbers that follow may be far off, and don't count as results. With 2% less and more volume (steps of 0.02 in ln V), and the shape and atoms relaxed, in the same magnetic order, the pressure changes by +1.36 and −1.23 GPa, which is a bulk modulus of 64.7 GPa. Each 1% of volume changes a by 0.66%, b by 0.06% and c by 0.29%, and the angles too. The r²SCAN+U gap changes by −44 meV when squeezed and by +33 meV when stretched. Those make no single slope. The squeezed side alone gives a dE/d ln V of 2.19 eV and the stretched side 1.65, and neither counts as a result. The least direct gap changes by −42 meV when squeezed and by +40 meV when stretched, so its dE/d ln V is 2.04 eV and its dE/dP is −31.5 meV per GPa. The integral of the spin density's size, which is 0.78 μB per atom, changes by −0.11% when squeezed and by +0.08% when stretched, so d ln m/d ln V is 0.05."]}, "run_times": {"this_property": ["r²SCAN+U relaxation in a fixed cell, 11 runs (20 atoms, 120 k-points, spin-polarised): from 53 s (5 steps) to 5.1 min (12 steps) on 16 vCPUs, summing to 31 min.", "r²SCAN+U single point with band energies, 3 runs (20 atoms, 120 k-points, spin-polarised): from 57 s (bands at 86 k-points) to 75 s (bands at 71 k-points) on 16 vCPUs (Intel Xeon), summing to 3.2 min.", "Together these used 9.0 vCPU-hours."]}}